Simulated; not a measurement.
{"formula": "Mn3Ru", "space_group": "Cmcm", "property": "orbital make-up of the electronic states", "method": {"name": "r²SCAN, with Löwdin's projections of the states", "program": "our DFT code", "known_error": "In our tests on 61 crystals, our DFT code and VASP agreed within 0.05 eV on a centre and 1 point on a share nine times in ten, but another choice of orbitals often changes a share by 10 to 60% of itself, and typically moves a centre by 0.1 eV, or by 0.3 for an early metal's d and 0.7 for a metal's p."}, "notes": ["Our DFT code projects the states on free atoms' orbitals, made orthogonal by Löwdin's method, and our own script averages over energy, so counts and shares are approximate.", "A shell's centre is the mean energy of the middle 80% of its filled states, over all its element's atoms, and its marks are the means around their 10% and 90% points. Its count includes its share of the bonds, so a formally empty shell has one too.", "Energies are from the Fermi level, and states are counted down to −12 eV. A shell may have gaps between its marks, so its centre is a mean and needn't be a level. Weight in a distant band can pull a mark far out, and the centre too.", "Densities of states are of both spins, and are converged to about 5%, except beside narrow peaks and in dips. Those at the Fermi level are averaged over about 0.1 eV, so beside a steep edge they take in its tail.", "The rest of the states lies in shells that aren't named, such as most elements' outer s, or in no orbital, as between the atoms. Most metals' empty p shells aren't projected on, so their neighbours' counts and shares take in part of that weight.", "The remaining notes are on the crystal's structure and ground state.", "r²SCAN can give a metal moments that are too large, or that the real one lacks, and can choose the wrong order.", "r²SCAN's large moments on Mn made several metals' volumes over 5% too large in our tests."], "caution": "The crystal's structure or ground state is in some doubt; see the notes after the results.", "values": {"filled_shells": {"Mn 3d": {"electrons_per_atom": 5.6, "centre_eV": -3.13, "lower_mark_eV": -4.6, "upper_mark_eV": -1.1}, "Ru 4d": {"electrons_per_atom": 7.6, "centre_eV": -2.36, "lower_mark_eV": -4.6, "upper_mark_eV": -0.7}}, "states_at_the_fermi_level_per_eV_per_atom": 0.62, "mean_states_per_eV_per_atom_in_ranges_from_the_fermi_level": {"−1.5 to 0 eV": 0.95, "−0.3 to 0 eV": 0.71, "0 to 0.3 eV": 0.58, "0 to 1.5 eV": 0.8}, "shares_at_the_fermi_level_percent": {"Mn 3d": 48, "Ru 4d": 25, "the rest": 26}, "states_at_the_fermi_level_per_eV_per_atom_of_its_element": {"Mn 3d": 0.4, "Ru 4d": 0.62}}, "structure": {"cell": {"a": 5.679, "b": 8.98, "c": 4.354}, "sites": [["Mn", "4c", 0, 0.1618, 0.25], ["Mn", "8g", 0.2438, 0.8989, 0.25], ["Ru", "4c", 0, 0.6404, 0.25]], "relaxed_in": "r²SCAN", "starting_structure": "a calculated one, made by putting other elements into a structure from the Materials Project or the Crystallography Open Database and relaxing it with the learned potential PET-OMat"}, "ground_state": {"method": "r²SCAN", "program": "our DFT code", "energy_above_hull_meV_per_atom": 19, "magnetic_order": "ferrimagnetic"}, "notes_on_the_results": {"notes": ["Within 1.5 eV of the Fermi level the density of states, per eV and atom and averaged over about 0.1 eV, is highest (1.31) at −1.25 eV. Within 1.5 eV of the Fermi level it is lowest (0.52) at +0.65 eV.", "The remaining notes are on the crystal's structure and ground state.", "The crystal's relaxation began in space group P6_3/mmc with 8 atoms in the primitive cell, and didn't keep that symmetry.", "The crystal lies 19 meV per atom above another structure of this formula, one from our own calculations in space group P4/mmm.", "A non-collinear magnetic order, of which none was calculated, is likely to be lower."]}, "run_times": {"this_property": ["Our DFT code, r²SCAN single point with density of states (8 atoms, 8×8×8 k-mesh, 2,940-point k-mesh for the density of states, spin-polarised): 49 s on 16 vCPUs (AMD EPYC)."]}}